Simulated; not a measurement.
{"formula": "Ag2V3SbS6", "space_group": "Amm2", "property": "a calculation that gave no result", "of": {"calculation": "small strains"}, "method": {"name": "small strains, for the crystal as relaxed in r²SCAN", "program": "The DFT code for the ground state"}, "notes": ["The remaining notes are on the crystal's structure and ground state.", "Without a U, r²SCAN can turn an insulating sulfide or selenide with moments into a metal, as r²SCAN did GaV₄S₈ in our tests, though most such metals had no gap in HSE06 either."], "caution": "The crystal's structure or ground state is in some doubt; see the notes after the results.", "structure": {"cell": {"a": 8.123, "b": 9.507, "c": 5.522}, "sites": [["Ag", "4d", 0, 0.1731, 0], ["V", "2b", 0.5, 0, 0.1184], ["V", "4e", 0.5, 0.1697, 0.6291], ["Sb", "2a", 0, 0, 0.4547], ["S", "4c", 0.3274, 0, 0.4576], ["S", "8f", 0.3189, 0.1669, 0.9601]], "relaxed_in": "r²SCAN", "starting_structure": "a calculated one, made by putting other elements into a structure from the Materials Project or the Crystallography Open Database and relaxing it with the learned potential PET-OMat"}, "ground_state": {"method": "r²SCAN", "program": "dft", "energy_above_hull_meV_per_atom": 57, "magnetic_order": "antiferromagnetic", "kind_of_order_is_decided_in_this_method": false}, "notes_on_the_results": {"notes": ["A strained cell's electrons did not reach self-consistency.", "The remaining notes are on the crystal's structure and ground state.", "The crystal's relaxation began in space group P-62m with 12 atoms in the primitive cell, and didn't keep that symmetry.", "The magnetic order is undecided, since the lowest states are too close to rank with confidence. DFT often gives a metal weak moments that the real one lacks, so this one's may not be real."]}, "run_times": {"this_calculation": ["r²SCAN relaxation in a fixed cell for the elastic constants, 6 runs (24 atoms, 462 k-points, spin-polarised): from 2.4 min (6 steps) to 3.3 min (7 steps) on 16 vCPUs (AMD EPYC), summing to 16 min.", "r²SCAN relaxation in a fixed cell for the elastic constants, with its SCF unconverged, 4 runs (24 atoms, 462 k-points, spin-polarised, 1 step): 51 min to 1.7 h each on 16 vCPUs (AMD EPYC), summing to 4.9 h.", "Together these used 83 vCPU-hours."]}}